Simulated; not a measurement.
{"formula": "La3BiO4Cl4", "space_group": "Amm2", "property": "effective masses", "method": {"name": "r²SCAN without spin–orbit coupling or phonons, as the bare bands' conductivity masses, averaged over each edge's carriers at 300 K", "program": "The DFT code and BoltzTraP2 26.3.1", "known_error": "Without spin–orbit coupling, masses in compounds of Tl, Pb, Bi, Po or At can be far off, and in our tests on two lead chalcogenides were about four times the measured ones or more."}, "notes": ["A carrier's mass is the harmonic mean over directions.", "The distance to the next band is the least at one k-point, among the states within 0.1 eV of the edge.", "Spin–orbit coupling on its heavy atoms can change the masses markedly.", "Coordinates of k are in the reciprocal axes of the conventional cell.", "The remaining notes are on the crystal's structure and ground state.", "With spin–orbit coupling a gap in r²SCAN is usually too narrow, so it needn't be nearer the real one than the gap without."], "caution": "The crystal's structure or ground state is in some doubt; see the notes after the results.", "structure": {"cell": {"a": 4.069, "b": 8.121, "c": 14.176}, "sites": [["La", "2a", 0, 0, 0], ["La", "4e", 0.5, 0.247, 0.1807], ["Bi", "2a", 0, 0, 0.5146], ["O", "2b", 0.5, 0, 0.09], ["O", "2b", 0.5, 0, 0.5901], ["O", "4d", 0, 0.2411, 0.591], ["Cl", "2a", 0, 0, 0.2673], ["Cl", "2a", 0, 0, 0.7707], ["Cl", "4e", 0.5, 0.2394, 0.9048]], "relaxed_in": "r²SCAN", "starting_structure": "a calculated one, made by putting other elements into a structure from the Materials Project or the Crystallography Open Database and relaxing it with the learned potential PET-OMat"}, "values": {"electron_mass_mₑ": 1.8, "electron_masses_by_direction_mₑ": {"along a": 1.3, "along b": 1.5, "along c": 4.8}, "electron_density_of_states_mass_mₑ": 3.0, "effective_density_of_conduction_states_at_300_K_per_cm3": 1.3e+20, "conduction_bottom_at": "zone-boundary point k = (0, 0.5, 0.5)", "distance_to_the_next_conduction_band_eV": 0.18, "hole_mass_mₑ": 2.1, "hole_masses_by_direction_mₑ": {"along c": 1.6, "along a": 1.8, "along b": 3.5}, "hole_density_of_states_mass_mₑ": 1.8, "effective_density_of_valence_states_at_300_K_per_cm3": 6.3e+19, "valence_top_at": "zone-boundary point k = (0, 0, 1)", "distance_to_the_next_valence_band_eV": 0.3}, "ground_state": {"method": "r²SCAN", "program": "dft", "energy_above_hull_meV_per_atom": 6, "magnetic_order": "none"}, "notes_on_the_results": {"notes": ["The remaining notes are on the crystal's structure and ground state.", "The crystal lies 6 meV per atom above another structure of this formula, one from our own calculations in space group P-1.", "Without spin–orbit coupling, a wide gap in r²SCAN of an oxide of Bi is typically within about 10% of the measured edge of absorption."]}, "run_times": {"this_property": ["r²SCAN single point with band energies (12 atoms, 54 k-points, bands at 48 k-points): 19 s on 4 vCPUs (AMD EPYC).", "r²SCAN single point with band energies, 4 runs (12 atoms, 54 k-points): from 14 s (bands at 252 k-points) to 23 s (bands at 320 k-points) on 16 vCPUs (AMD EPYC), summing to 75 s.", "BoltzTraP2, band interpolation and Boltzmann transport (12 atoms, 6 bands, 474 irreducible k-points): 5 s on 4 vCPUs (AMD EPYC).", "Together these used 22 vCPU-minutes."]}}